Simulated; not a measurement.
{"formula": "ZnRe2O8", "space_group": "P-3m1", "property": "phonon spectrum", "method": {"name": "harmonic phonons by finite displacements in r²SCAN+rVV10", "program": "Our DFT code for the forces and phonopy 4.13 for the interpolation, with our own scripts for the force constants and sums", "known_error": "In our tests of r²SCAN, 11 of 136 crystals with a measured structure had an imaginary mode, and in 7 crystals whose lowest mode was at 20i to 73i cm⁻¹, VASP's lay within 9 cm⁻¹ of it."}, "notes": ["The force constants are from frozen waves at 4 distinct wavevectors, on a superlattice that is at least 11 Å across.", "The LO–TO splitting is from Born charges and ε∞ found by perturbation theory in our DFT code with r²SCAN.", "The zone's boundary is listed only where a wave doubles the cell.", "The dispersion's lines are in the reciprocal axes of the conventional cell, and run from Γ up to the wave that doubles the primitive cell. A point with * is interpolated, which is least sure for the lowest branches, and can make a real mode imaginary. At ζ = 0 the longitudinal modes have their shift for that direction.", "A negative frequency is an imaginary one.", "The values leave out spin–orbit coupling.", "The remaining notes are on the crystal's structure and ground state.", "The gap in r²SCAN+rVV10 is typically 20 to 30% too narrow, by our tests."], "caution": "Some of these results are doubtful; see the notes after them.", "structure": {"cell": {"a": 5.714, "c": 6.002}, "sites": [["Zn", "1a", 0, 0, 0], ["Re", "2d", "1/3", "2/3", 0.2905], ["O", "2d", "1/3", "2/3", 0.5757], ["O", "6i", 0.1682, 0.8318, 0.1962]], "relaxed_in": "r²SCAN+rVV10", "starting_structure": "a calculated one from the Materials Project"}, "values": {"has_imaginary_modes": true, "most_imaginary_frequency_cm-1": -36, "most_imaginary_at": "Γ", "highest_frequency_cm-1": 1053, "optical_frequencies_at_gamma_cm-1": [-36, -36, 54, 93, 93, 117, 119, 119, 132, 189, 189, 192, 315, 315, 323, 340, 340, 340, 340, 342, 342, 345, 908, 908, 950, 950, 967, 970, 1039, 1051], "frequencies_at_zone_boundary_cm-1": {"L": [-22, 16, 50, 69, 73, 80, 96, 114, 115, 133, 158, 165, 189, 195, 205, 299, 303, 303, 313, 330, 340, 345, 348, 349, 350, 909, 948, 952, 953, 972, 1020, 1037, 1041], "M": [-16, 39, 54, 76, 76, 83, 87, 97, 110, 148, 151, 180, 193, 195, 213, 287, 301, 315, 321, 324, 327, 341, 345, 360, 364, 908, 946, 950, 956, 967, 1024, 1038, 1043], "A": [-5, -5, 36, 36, 38, 52, 97, 97, 104, 119, 119, 132, 195, 195, 207, 297, 297, 313, 313, 344, 346, 354, 354, 360, 360, 907, 907, 950, 950, 969, 1014, 1042, 1053]}, "dispersion_cm-1": {"(ζ, 0, 0)": {"ζ = 0": [-36, -36, 0, 0, 0, 54, 93, 93, 117, 119, 121, 132, 189, 192, 229, 315, 323, 324, 340, 340, 340, 340, 342, 342, 345, 908, 908, 950, 967, 970, 1022, 1039, 1051], "ζ = 1/4*": [-29, 27, 35, 59, 63, 67, 91, 92, 106, 131, 137, 157, 191, 192, 223, 302, 313, 322, 326, 329, 332, 341, 346, 354, 358, 908, 922, 950, 965, 967, 1026, 1036, 1048], "ζ = 1/2": [-16, 39, 54, 76, 76, 83, 87, 97, 110, 148, 151, 180, 193, 195, 213, 287, 301, 315, 321, 324, 327, 341, 345, 360, 364, 908, 946, 950, 956, 967, 1024, 1038, 1043]}, "(ζ, ζ, 0)": {"ζ = 0": [-36, -36, 0, 0, 0, 54, 93, 93, 117, 119, 121, 132, 189, 192, 229, 315, 323, 324, 340, 340, 340, 340, 342, 342, 345, 908, 908, 950, 967, 970, 1022, 1039, 1051], "ζ = 1/3*": [50, 65, 65, 72, 72, 84, 84, 94, 106, 141, 176, 176, 195, 200, 200, 286, 305, 305, 323, 323, 332, 332, 350, 350, 370, 930, 930, 950, 958, 958, 1032, 1032, 1042], "ζ = 1/2": [-16, 39, 54, 76, 76, 83, 87, 97, 110, 148, 151, 180, 193, 195, 213, 287, 301, 315, 321, 324, 327, 341, 345, 360, 364, 908, 946, 950, 956, 967, 1024, 1038, 1043]}, "(0, 0, ζ)": {"ζ = 0": [-36, -36, 0, 0, 0, 54, 93, 93, 117, 119, 119, 132, 189, 189, 208, 315, 315, 340, 340, 340, 340, 342, 342, 345, 347, 908, 908, 950, 950, 970, 1014, 1043, 1051], "ζ = 1/4*": [-26, -26, 26, 27, 27, 53, 95, 95, 111, 119, 119, 132, 192, 192, 208, 305, 305, 322, 322, 345, 346, 349, 349, 355, 355, 907, 907, 950, 950, 969, 1014, 1042, 1052], "ζ = 1/2": [-5, -5, 36, 36, 38, 52, 97, 97, 104, 119, 119, 132, 195, 195, 207, 297, 297, 313, 313, 344, 346, 354, 354, 360, 360, 907, 907, 950, 950, 969, 1014, 1042, 1053]}}, "density_of_states": {"bin_width_cm-1": 100, "percent_of_modes": [22, 19, 5, 28, 0, 0, 0, 0, 0, 15, 9], "percent_imaginary": 1.8}, "mean_frequency_cm-1": null, "zero_point_energy_meV_per_atom": null, "vibrational_entropy_J_per_K_mol_atoms": null, "isochoric_heat_capacity_J_per_K_mol_atoms": null}, "ground_state": {"method": "r²SCAN+rVV10", "program": "our DFT code", "energy_above_hull_meV_per_atom": 0, "magnetic_order": "none"}, "notes_on_the_results": {"notes": ["There are imaginary modes at 4 of the 4 wavevectors that were calculated. The lowest calculated mode is 36i cm⁻¹ at Γ. It has 77% of its kinetic energy on O and 23% on Re. O moves furthest. So the crystal would distort at 0 K, unless zero-point motion prevents it. Heat can make such a structure stable, which harmonic phonons can't show.", "The optical frequencies at Γ are without the shift of the longitudinal modes, which takes none above the highest.", "The sums over the modes don't count as values, since they need every mode to be real. With every imaginary mode, which is 1.8% of all, taken as a real one of the same size, the sums over the zone give a mean frequency of 387 cm⁻¹, a zero-point energy of 72.0 meV per atom, and at 298 K an entropy of 26.2 and a heat capacity of 18.4 J/(K·mol of atoms). The lowest gap in the spectrum runs from 229 to 286 cm⁻¹.", "The remaining notes are on the crystal's structure and ground state.", "The crystal's relaxation began in space group P-3 with 11 atoms in the primitive cell, and ended within 0.03 Å of the higher symmetry of space group P-3m1."]}, "run_times": {"this_property": ["Our DFT code, r²SCAN+rVV10 single point, 13 runs (11 atoms, 4×4×4 k-mesh): 8 to 13 s each on 4 vCPUs (AMD EPYC), summing to 2.6 min.", "Our DFT code, r²SCAN+rVV10 single point, 28 runs (22 atoms, 32 k-points): 6 to 11 s each on 16 vCPUs (AMD EPYC), summing to 4.2 min.", "Our DFT code, r²SCAN DFPT permittivity and Born charges with their ground state (11 atoms, 4×4×4 k-mesh, further k-points of its own for the field's response): 9 s on 16 vCPUs (AMD EPYC).", "phonopy, phonon spectrum and thermal properties from given force constants (11 atoms): 3 s on 4 vCPUs (AMD EPYC).", "phonopy, phonon density of states from given force constants (11 atoms): 3 s on 4 vCPUs (AMD EPYC).", "phonopy, phonon dispersion from given force constants (11 atoms): 2 s on 4 vCPUs (AMD EPYC).", "Together these used 80 vCPU-minutes."]}}